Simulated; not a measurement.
{"formula": "C34H30N4S2", "space_group": "P-1", "property": "refractive index and optical absorption", "method": {"name": "r²SCAN+rVV10 by independent particles, moved to HSE06's gap, without excitons, local fields, phonons or spin–orbit coupling", "program": "dft", "known_error": "In our tests on three crystals of molecules or rare-gas atoms the refractive index was 6 to 9% too high, partly because their relaxed cells are denser than the measured ones."}, "notes": ["Local fields, which are strong in a molecule or a molecular ion, would lower the index most along its bonds, and can halve the birefringence.", "The onsets rest on HSE06's gap, which is too narrow in such crystals, and leave out excitons, which lower a real edge and so take back much of that error, or reverse it. In our two tests, that gap lay 0.3 and 0.4 eV above the measured edge of absorption.", "Coordinates of k are in the reciprocal axes of the conventional cell."], "caution": "The crystal's structure or ground state is in some doubt; see the notes after the results.", "values": {"refractive_index_at_long_wavelengths": 2.04, "electronic_permittivity": 4.15, "refractive_index_at_589_nm": 2.41, "refractive_index_at_589_nm_by_polarisation": {"at 41° from a": 1.61, "at 42° from c": 2.38, "nearly perpendicular to the ac plane": 3.03}, "birefringence_at_long_wavelengths": 0.662, "birefringence_at_589_nm": 1.422, "abbe_number": null, "onset_of_direct_absorption_at_1_per_μm_eV": 1.31, "onset_above_band_gap_eV": 0.5, "onset_of_direct_absorption_at_10_per_μm_eV": 2.25, "direct_absorption_at_589_nm_per_μm": 0, "efficiency_of_an_ideal_solar_cell_0.5_μm_thick_by_direct_absorption_percent": 7.8}, "structure": {"cell": {"a": 4.51, "b": 9.098, "c": 16.825, "alpha": 74.85, "beta": 89.22, "gamma": 89.68}, "sites": [["C", "2i", 0.0061, 0.4064, 0.1612], ["C", "2i", 0.0625, 0.9309, 0.7851], ["C", "2i", 0.1024, 0.5519, 0.1196], ["C", "2i", 0.1316, 0.1429, 0.1499], ["C", "2i", 0.1573, 0.2988, 0.1252], ["C", "2i", 0.2044, 0.5927, 0.7754], ["C", "2i", 0.2651, 0.4478, 0.7698], ["C", "2i", 0.2738, 0.3658, 0.6379], ["C", "2i", 0.2925, 0.0415, 0.1144], ["C", "2i", 0.2826, 0.2627, 0.5124], ["C", "2i", 0.2764, 0.1599, 0.3865], ["C", "2i", 0.3127, 0.5446, 0.0549], ["C", "2i", 0.3481, 0.3883, 0.0578], ["C", "2i", 0.4533, 0.3967, 0.7085], ["C", "2i", 0.4656, 0.3068, 0.5778], ["C", "2i", 0.4673, 0.2075, 0.4494], ["C", "2i", 0.4644, 0.658, 0.9975], ["H", "2i", 0.102, 0.2818, 0.6638], ["H", "2i", 0.1123, 0.0747, 0.4168], ["H", "2i", 0.1258, 0.1731, 0.5428], ["H", "2i", 0.1459, 0.3599, 0.4803], ["H", "2i", 0.1585, 0.4702, 0.6054], ["H", "2i", 0.1528, 0.2571, 0.3494], ["H", "2i", 0.3093, 0.692, 0.7354], ["H", "2i", 0.4082, 0.1103, 0.3451], ["H", "2i", 0.3699, 0.6069, 0.4515], ["H", "2i", 0.3936, 0.888, 0.5184], ["H", "2i", 0.3782, 0.5162, 0.3158], ["H", "2i", 0.378, 0.7028, 0.5819], ["H", "2i", 0.4381, 0.7761, 0.998], ["H", "2i", 0.4093, 0.793, 0.388], ["H", "2i", 0.4281, 0.7078, 0.2611], ["N", "2i", 0.2219, 0.9953, 0.7333], ["N", "2i", 0.4171, 0.9511, 0.0893], ["S", "2i", 0.0643, 0.3126, 0.8432]], "relaxed_in": "r²SCAN+rVV10", "starting_structure": "a measured one from the Crystallography Open Database"}, "ground_state": {"method": "r²SCAN+rVV10", "program": "dft", "energy_above_hull_meV_per_atom": 220, "magnetic_order": "none"}, "notes_on_the_results": {"notes": ["Every transition is moved up by 0.54 eV, which makes the least direct gap 1.29 eV, as in HSE06. The band gap in HSE06 is 0.81 eV, and without phonons nothing is absorbed between the two.", "The transition across r²SCAN+rVV10's least direct gap, at the zone-boundary point k = (0, 0.5, 0), is forbidden or nearly so: its Kane energy 2|p|²/m is under 0.01 eV. The first transition at that point whose mean Kane energy is 1 eV or more lies 2.06 eV higher.", "Some polarisation reaches 1 per μm at 1.29 eV, and each has done so by 2.59 eV. But they don't all reach it at once until 3.10 eV.", "Up to 8 eV, the mean ε₂, smoothed by 0.1 eV, has 5 peaks, of which the lowest in energy and the most prominent are 1.0 at 1.4 eV, 2.2 at 2.3 eV, 5.0 at 3.2 eV and 1.4 at 5.3 eV.", "The mean index rises by 0.1298 from 656 to 486 nm, for an Abbe number of 10.9, which doesn't count, since the crystal absorbs at or near those wavelengths.", "Sunlight (AM1.5G) offers 54.1 mA/cm² above the band gap of 0.81 eV, of which a film 500 nm thick on a mirror, with no reflection at its front, absorbs 17.3 by direct transitions. With only the radiative loss of a perfect absorber with that gap, a film's efficiency would be 7.8%. With so indirect a gap a real film also absorbs with a phonon's help, as silicon does, and could be far more efficient.", "The remaining notes are on the crystal's structure and ground state.", "The crystal's relaxation moved far from the starting structure.", "Its volume ends 8% smaller than in the measured structure from which it began. The calculation leaves out thermal and zero-point expansion.", "In r²SCAN+rVV10, a gap as narrow as this crystal's is often half the real one, or less."]}, "run_times": {"this_property": ["HSE06 single point with band energies (70 atoms, 20 k-points, bands at 6 k-points): 37 s on 32 vCPUs (Intel Xeon).", "r²SCAN+rVV10 single point with independent-particle optics (70 atoms, 56 k-points, 264 bands, k·p interpolation between the k-points): 72 s on 16 vCPUs (AMD EPYC).", "r²SCAN+rVV10 single point with independent-particle optics (70 atoms, 56 k-points, 1 k-point for the optics, 83 empty bands): 41 s on 16 vCPUs (AMD EPYC).", "Together these used 50 vCPU-minutes."]}}